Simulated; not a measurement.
{"series": "dissociative adsorption, as the crystal changes (reaction: Si₂H₆(g) → Si₂H₅* + H*; face: (110); cover of the other sites: H; site: two bonded surface atoms)", "what_changes": "the crystal", "about": "These values are gathered from the members' own records, and the series may have further members that aren't given here. A pair of members is compared in the methods that have both. The methods disagree on it if two put it in opposite orders, each by more than any stated margin, and it's otherwise too close to tell if one is within that margin. Signs are counted likewise. A percentage is null where the mean size is within the margin. Agreement between methods doesn't show that they're right.", "quantities": [{"quantity": "the barrier from the lowest earlier minimum on the surface to the saddle, in eV", "methods_and_checks": ["Plane-wave PAW DFT on slabs in the DFT code, with no zero-point terms. A learned potential proposed the structures, r²SCAN+rVV10 converged them, and any other method is a single point on those. This sort of step missed our check against measurements. Against 3 measured activation energies of hydrides' and HCl's sticking on Si(001) and Ge(001), with zero-point terms added and the lowest of our mechanisms for each, r²SCAN+rVV10 was off by 0.33 eV on average (98% of their mean size), and too low in each. On the same structures the error was 0.26 eV (77%) in HSE06-D3(BJ), 0.21 eV (62%) in rev-vdW-DF2, 0.19 eV (57%) in RPBE. An apparent activation energy of sticking is only a rough measure of the saddle's energy from the gas. RPBE has no dispersion term, so can put a state that dispersion binds, as it does a large adsorbed molecule, far too high. The methods' agreement is therefore also counted without it. A value “on a cluster” is a hybrid's on the slab, corrected to the named method on a cluster that is cut from it, and so isn't independent of that hybrid's."], "members": [{"member": "Ge, at two bonded surface atoms (bare Ge and bare Ge)", "r²SCAN+rVV10": 0.68, "CCSD(T) on a cluster": 0.83, "HSE06-D3(BJ)": 0.73, "rev-vdW-DF2": 0.83, "RPBE": 0.78, "ωB97M-V on a cluster": 0.88}, {"member": "Si, at two bonded surface atoms (bare Si and bare Si)", "r²SCAN+rVV10": 0.3, "CCSD(T) on a cluster": 0.4, "HSE06-D3(BJ)": 0.29, "rev-vdW-DF2": 0.35, "RPBE": 0.29, "ωB97M-V on a cluster": 0.41}], "agreement": {"margin": 0.03, "all methods but CCSD(T) on a cluster and RPBE and ωB97M-V on a cluster": {"on_each_member's_sign": {"agree": 2, "disagree": 0}, "on_each_pair's_order": {"agree": 1, "disagree": 0}}, "all methods": {"on_each_member's_sign": {"agree": 2, "disagree": 0}, "on_each_pair's_order": {"agree": 1, "disagree": 0}}, "HSE06-D3(BJ) against r²SCAN+rVV10": {"on_each_member's_sign": {"agree": 2, "disagree": 0}, "on_each_pair's_order": {"agree": 1, "disagree": 0}, "mean_difference": 0.02, "mean_absolute_difference_as_percent_of_the_mean_size": 6.1, "mean_absolute_difference_in_changes_between_members_as_percent_of_their_mean_size": 15.8}, "rev-vdW-DF2 against r²SCAN+rVV10": {"on_each_member's_sign": {"agree": 2, "disagree": 0}, "on_each_pair's_order": {"agree": 1, "disagree": 0}, "mean_difference": 0.1, "mean_absolute_difference_as_percent_of_the_mean_size": 20.4, "mean_absolute_difference_in_changes_between_members_as_percent_of_their_mean_size": 26.3}, "CCSD(T) on a cluster against r²SCAN+rVV10": {"on_each_member's_sign": {"agree": 2, "disagree": 0}, "on_each_pair's_order": {"agree": 1, "disagree": 0}, "mean_difference": 0.125, "mean_absolute_difference_as_percent_of_the_mean_size": 25.5, "mean_absolute_difference_in_changes_between_members_as_percent_of_their_mean_size": 13.2}, "RPBE against r²SCAN+rVV10": {"on_each_member's_sign": {"agree": 2, "disagree": 0}, "on_each_pair's_order": {"agree": 1, "disagree": 0}, "mean_difference": 0.045, "mean_absolute_difference_as_percent_of_the_mean_size": 11.2, "mean_absolute_difference_in_changes_between_members_as_percent_of_their_mean_size": 28.9}, "ωB97M-V on a cluster against r²SCAN+rVV10": {"on_each_member's_sign": {"agree": 2, "disagree": 0}, "on_each_pair's_order": {"agree": 1, "disagree": 0}, "mean_difference": 0.155, "mean_absolute_difference_as_percent_of_the_mean_size": 31.6, "mean_absolute_difference_in_changes_between_members_as_percent_of_their_mean_size": 23.7}}}, {"quantity": "the largest rise on the whole way from the reactants to the products, any desorption included, in eV", "methods_and_checks": ["Plane-wave PAW DFT on slabs in the DFT code, with no zero-point terms. A learned potential proposed the structures, r²SCAN+rVV10 converged them, and any other method is a single point on those. This sort of step missed our check against measurements. Against 3 measured activation energies of hydrides' and HCl's sticking on Si(001) and Ge(001), with zero-point terms added and the lowest of our mechanisms for each, r²SCAN+rVV10 was off by 0.33 eV on average (98% of their mean size), and too low in each. On the same structures the error was 0.26 eV (77%) in HSE06-D3(BJ), 0.21 eV (62%) in rev-vdW-DF2, 0.19 eV (57%) in RPBE. An apparent activation energy of sticking is only a rough measure of the saddle's energy from the gas. RPBE has no dispersion term, so can put a state that dispersion binds, as it does a large adsorbed molecule, far too high. The methods' agreement is therefore also counted without it. A value “on a cluster” is a hybrid's on the slab, corrected to the named method on a cluster that is cut from it, and so isn't independent of that hybrid's."], "members": [{"member": "Ge, at two bonded surface atoms (bare Ge and bare Ge)", "r²SCAN+rVV10": 0.68, "CCSD(T) on a cluster": 0.83, "HSE06-D3(BJ)": 0.73, "rev-vdW-DF2": 0.83, "RPBE": 1.02, "ωB97M-V on a cluster": 0.88}, {"member": "Si, at two bonded surface atoms (bare Si and bare Si)", "r²SCAN+rVV10": 0.3, "CCSD(T) on a cluster": 0.4, "HSE06-D3(BJ)": 0.29, "rev-vdW-DF2": 0.35, "RPBE": 0.47, "ωB97M-V on a cluster": 0.41}], "agreement": {"margin": 0.03, "all methods but CCSD(T) on a cluster and RPBE and ωB97M-V on a cluster": {"on_each_member's_sign": {"agree": 2, "disagree": 0}, "on_each_pair's_order": {"agree": 1, "disagree": 0}}, "all methods": {"on_each_member's_sign": {"agree": 2, "disagree": 0}, "on_each_pair's_order": {"agree": 1, "disagree": 0}}, "HSE06-D3(BJ) against r²SCAN+rVV10": {"on_each_member's_sign": {"agree": 2, "disagree": 0}, "on_each_pair's_order": {"agree": 1, "disagree": 0}, "mean_difference": 0.02, "mean_absolute_difference_as_percent_of_the_mean_size": 6.1, "mean_absolute_difference_in_changes_between_members_as_percent_of_their_mean_size": 15.8}, "rev-vdW-DF2 against r²SCAN+rVV10": {"on_each_member's_sign": {"agree": 2, "disagree": 0}, "on_each_pair's_order": {"agree": 1, "disagree": 0}, "mean_difference": 0.1, "mean_absolute_difference_as_percent_of_the_mean_size": 20.4, "mean_absolute_difference_in_changes_between_members_as_percent_of_their_mean_size": 26.3}, "CCSD(T) on a cluster against r²SCAN+rVV10": {"on_each_member's_sign": {"agree": 2, "disagree": 0}, "on_each_pair's_order": {"agree": 1, "disagree": 0}, "mean_difference": 0.125, "mean_absolute_difference_as_percent_of_the_mean_size": 25.5, "mean_absolute_difference_in_changes_between_members_as_percent_of_their_mean_size": 13.2}, "RPBE against r²SCAN+rVV10": {"on_each_member's_sign": {"agree": 2, "disagree": 0}, "on_each_pair's_order": {"agree": 1, "disagree": 0}, "mean_difference": 0.255, "mean_absolute_difference_as_percent_of_the_mean_size": 52.0, "mean_absolute_difference_in_changes_between_members_as_percent_of_their_mean_size": 44.7}, "ωB97M-V on a cluster against r²SCAN+rVV10": {"on_each_member's_sign": {"agree": 2, "disagree": 0}, "on_each_pair's_order": {"agree": 1, "disagree": 0}, "mean_difference": 0.155, "mean_absolute_difference_as_percent_of_the_mean_size": 31.6, "mean_absolute_difference_in_changes_between_members_as_percent_of_their_mean_size": 23.7}}}, {"quantity": "the saddle's energy from the gas, in eV", "methods_and_checks": ["Plane-wave PAW DFT on slabs in the DFT code, with no zero-point terms. A learned potential proposed the structures, r²SCAN+rVV10 converged them, and any other method is a single point on those. This sort of step missed our check against measurements. Against 3 measured activation energies of hydrides' and HCl's sticking on Si(001) and Ge(001), with zero-point terms added and the lowest of our mechanisms for each, r²SCAN+rVV10 was off by 0.33 eV on average (98% of their mean size), and too low in each. On the same structures the error was 0.26 eV (77%) in HSE06-D3(BJ), 0.21 eV (62%) in rev-vdW-DF2, 0.19 eV (57%) in RPBE. An apparent activation energy of sticking is only a rough measure of the saddle's energy from the gas. RPBE has no dispersion term, so can put a state that dispersion binds, as it does a large adsorbed molecule, far too high. The methods' agreement is therefore also counted without it. A value “on a cluster” is a hybrid's on the slab, corrected to the named method on a cluster that is cut from it, and so isn't independent of that hybrid's."], "members": [{"member": "Ge, at two bonded surface atoms (bare Ge and bare Ge)", "r²SCAN+rVV10": 0.25, "CCSD(T) on a cluster": 0.31, "HSE06-D3(BJ)": 0.12, "rev-vdW-DF2": 0.44, "RPBE": 1.02, "ωB97M-V on a cluster": 0.33}, {"member": "Si, at two bonded surface atoms (bare Si and bare Si)", "r²SCAN+rVV10": -0.21, "CCSD(T) on a cluster": -0.11, "HSE06-D3(BJ)": -0.37, "rev-vdW-DF2": -0.13, "RPBE": 0.47, "ωB97M-V on a cluster": -0.16}], "agreement": {"margin": 0.03, "all methods but CCSD(T) on a cluster and RPBE and ωB97M-V on a cluster": {"on_each_member's_sign": {"agree": 2, "disagree": 0}, "on_each_pair's_order": {"agree": 1, "disagree": 0}}, "all methods": {"on_each_member's_sign": {"agree": 1, "disagree": 1}, "on_each_pair's_order": {"agree": 1, "disagree": 0}}, "HSE06-D3(BJ) against r²SCAN+rVV10": {"on_each_member's_sign": {"agree": 2, "disagree": 0}, "on_each_pair's_order": {"agree": 1, "disagree": 0}, "mean_difference": -0.145, "mean_absolute_difference_as_percent_of_the_mean_size": 63.0, "mean_absolute_difference_in_changes_between_members_as_percent_of_their_mean_size": 6.5}, "rev-vdW-DF2 against r²SCAN+rVV10": {"on_each_member's_sign": {"agree": 2, "disagree": 0}, "on_each_pair's_order": {"agree": 1, "disagree": 0}, "mean_difference": 0.135, "mean_absolute_difference_as_percent_of_the_mean_size": 58.7, "mean_absolute_difference_in_changes_between_members_as_percent_of_their_mean_size": 23.9}, "CCSD(T) on a cluster against r²SCAN+rVV10": {"on_each_member's_sign": {"agree": 2, "disagree": 0}, "on_each_pair's_order": {"agree": 1, "disagree": 0}, "mean_difference": 0.08, "mean_absolute_difference_as_percent_of_the_mean_size": 34.8, "mean_absolute_difference_in_changes_between_members_as_percent_of_their_mean_size": 8.7}, "RPBE against r²SCAN+rVV10": {"on_each_member's_sign": {"agree": 1, "disagree": 1}, "on_each_pair's_order": {"agree": 1, "disagree": 0}, "mean_difference": 0.725, "mean_absolute_difference_as_percent_of_the_mean_size": 315.2, "mean_absolute_difference_in_changes_between_members_as_percent_of_their_mean_size": 19.6}, "ωB97M-V on a cluster against r²SCAN+rVV10": {"on_each_member's_sign": {"agree": 2, "disagree": 0}, "on_each_pair's_order": {"agree": 1, "disagree": 0}, "mean_difference": 0.065, "mean_absolute_difference_as_percent_of_the_mean_size": 28.3, "mean_absolute_difference_in_changes_between_members_as_percent_of_their_mean_size": 6.5}}}, {"quantity": "the adsorption energy, in eV", "methods_and_checks": ["Plane-wave PAW DFT on slabs in the DFT code, with no zero-point terms. A learned potential proposed the structures, r²SCAN+rVV10 converged them, and any other method is a single point on those. This sort of step missed our check against measurements. Against 3 measured activation energies of hydrides' and HCl's sticking on Si(001) and Ge(001), with zero-point terms added and the lowest of our mechanisms for each, r²SCAN+rVV10 was off by 0.33 eV on average (98% of their mean size), and too low in each. On the same structures the error was 0.26 eV (77%) in HSE06-D3(BJ), 0.21 eV (62%) in rev-vdW-DF2, 0.19 eV (57%) in RPBE. An apparent activation energy of sticking is only a rough measure of the saddle's energy from the gas. RPBE has no dispersion term, so can put a state that dispersion binds, as it does a large adsorbed molecule, far too high. The methods' agreement is therefore also counted without it. A value “on a cluster” is a hybrid's on the slab, corrected to the named method on a cluster that is cut from it, and so isn't independent of that hybrid's."], "members": [{"member": "Ge, at two bonded surface atoms (bare Ge and bare Ge)", "r²SCAN+rVV10": -0.44, "CCSD(T) on a cluster": -0.51, "HSE06-D3(BJ)": -0.62, "rev-vdW-DF2": -0.38, "RPBE": 0.24, "ωB97M-V on a cluster": -0.55}, {"member": "Si, at two bonded surface atoms (bare Si and bare Si)", "r²SCAN+rVV10": -0.51, "CCSD(T) on a cluster": -0.51, "HSE06-D3(BJ)": -0.65, "rev-vdW-DF2": -0.48, "RPBE": 0.19, "ωB97M-V on a cluster": -0.57}], "agreement": {"margin": 0.03, "all methods but CCSD(T) on a cluster and RPBE and ωB97M-V on a cluster": {"on_each_member's_sign": {"agree": 2, "disagree": 0}, "on_each_pair's_order": {"agree": 0, "disagree": 0, "too_close_to_tell": 1}}, "all methods": {"on_each_member's_sign": {"agree": 0, "disagree": 2}, "on_each_pair's_order": {"agree": 0, "disagree": 0, "too_close_to_tell": 1}}, "HSE06-D3(BJ) against r²SCAN+rVV10": {"on_each_member's_sign": {"agree": 2, "disagree": 0}, "on_each_pair's_order": {"agree": 0, "disagree": 0, "too_close_to_tell": 1}, "mean_difference": -0.16, "mean_absolute_difference_as_percent_of_the_mean_size": 33.7, "mean_absolute_difference_in_changes_between_members_as_percent_of_their_mean_size": 57.1}, "rev-vdW-DF2 against r²SCAN+rVV10": {"on_each_member's_sign": {"agree": 2, "disagree": 0}, "on_each_pair's_order": {"agree": 1, "disagree": 0}, "mean_difference": 0.045, "mean_absolute_difference_as_percent_of_the_mean_size": 9.5, "mean_absolute_difference_in_changes_between_members_as_percent_of_their_mean_size": 42.9}, "CCSD(T) on a cluster against r²SCAN+rVV10": {"on_each_member's_sign": {"agree": 2, "disagree": 0}, "on_each_pair's_order": {"agree": 0, "disagree": 0, "too_close_to_tell": 1}, "mean_difference": -0.035, "mean_absolute_difference_as_percent_of_the_mean_size": 7.4, "mean_absolute_difference_in_changes_between_members_as_percent_of_their_mean_size": 100.0}, "RPBE against r²SCAN+rVV10": {"on_each_member's_sign": {"agree": 0, "disagree": 2}, "on_each_pair's_order": {"agree": 1, "disagree": 0}, "mean_difference": 0.69, "mean_absolute_difference_as_percent_of_the_mean_size": 145.3, "mean_absolute_difference_in_changes_between_members_as_percent_of_their_mean_size": 28.6}, "ωB97M-V on a cluster against r²SCAN+rVV10": {"on_each_member's_sign": {"agree": 2, "disagree": 0}, "on_each_pair's_order": {"agree": 0, "disagree": 0, "too_close_to_tell": 1}, "mean_difference": -0.085, "mean_absolute_difference_as_percent_of_the_mean_size": 17.9, "mean_absolute_difference_in_changes_between_members_as_percent_of_their_mean_size": 71.4}}}, {"quantity": "the reaction energy, in eV", "methods_and_checks": ["Plane-wave PAW DFT on slabs in the DFT code, with no zero-point terms. A learned potential proposed the structures, r²SCAN+rVV10 converged them, and any other method is a single point on those. This sort of step missed our check against measurements. Against 3 measured activation energies of hydrides' and HCl's sticking on Si(001) and Ge(001), with zero-point terms added and the lowest of our mechanisms for each, r²SCAN+rVV10 was off by 0.33 eV on average (98% of their mean size), and too low in each. On the same structures the error was 0.26 eV (77%) in HSE06-D3(BJ), 0.21 eV (62%) in rev-vdW-DF2, 0.19 eV (57%) in RPBE. An apparent activation energy of sticking is only a rough measure of the saddle's energy from the gas. RPBE has no dispersion term, so can put a state that dispersion binds, as it does a large adsorbed molecule, far too high. The methods' agreement is therefore also counted without it. A value “on a cluster” is a hybrid's on the slab, corrected to the named method on a cluster that is cut from it, and so isn't independent of that hybrid's."], "members": [{"member": "Ge, at two bonded surface atoms (bare Ge and bare Ge)", "r²SCAN+rVV10": -1.77, "HSE06-D3(BJ)": -1.96, "rev-vdW-DF2": -1.36, "RPBE": -0.78}, {"member": "Si, at two bonded surface atoms (bare Si and bare Si)", "r²SCAN+rVV10": -2.51, "HSE06-D3(BJ)": -2.64, "rev-vdW-DF2": -2.29, "RPBE": -1.68}], "agreement": {"margin": 0.03, "all methods but RPBE": {"on_each_member's_sign": {"agree": 2, "disagree": 0}, "on_each_pair's_order": {"agree": 1, "disagree": 0}}, "all methods": {"on_each_member's_sign": {"agree": 2, "disagree": 0}, "on_each_pair's_order": {"agree": 1, "disagree": 0}}, "HSE06-D3(BJ) against r²SCAN+rVV10": {"on_each_member's_sign": {"agree": 2, "disagree": 0}, "on_each_pair's_order": {"agree": 1, "disagree": 0}, "mean_difference": -0.16, "mean_absolute_difference_as_percent_of_the_mean_size": 7.5, "mean_absolute_difference_in_changes_between_members_as_percent_of_their_mean_size": 8.1}, "rev-vdW-DF2 against r²SCAN+rVV10": {"on_each_member's_sign": {"agree": 2, "disagree": 0}, "on_each_pair's_order": {"agree": 1, "disagree": 0}, "mean_difference": 0.315, "mean_absolute_difference_as_percent_of_the_mean_size": 14.7, "mean_absolute_difference_in_changes_between_members_as_percent_of_their_mean_size": 25.7}, "RPBE against r²SCAN+rVV10": {"on_each_member's_sign": {"agree": 2, "disagree": 0}, "on_each_pair's_order": {"agree": 1, "disagree": 0}, "mean_difference": 0.91, "mean_absolute_difference_as_percent_of_the_mean_size": 42.5, "mean_absolute_difference_in_changes_between_members_as_percent_of_their_mean_size": 21.6}}}]}